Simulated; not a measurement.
{"formula": "C2H4Li2N2O6S", "space_group": "P2_1/c", "property": "orbital make-up of the electronic states", "method": {"name": "r²SCAN+rVV10, with Löwdin's projections of the states", "program": "our DFT code", "known_error": "In our tests on 61 crystals, our DFT code and VASP agreed within 0.05 eV on a centre and 1 point on a share nine times in ten, but another choice of orbitals often changes a share by 10 to 60% of itself, and typically moves a centre by 0.1 eV, or by 0.3 for an early metal's d and 0.7 for a metal's p."}, "notes": ["Our DFT code projects the states on free atoms' orbitals, made orthogonal by Löwdin's method, and our own script averages over energy, so counts and shares are approximate.", "A shell's centre is the mean energy of the middle 80% of its filled states, over all its element's atoms, and its marks are the means around their 10% and 90% points. Its count includes its share of the bonds, so a formally empty shell has one too.", "What a shell has below the lowest energy that is counted, as in the 2s bands of N, O and F, is left out, so its count can be short.", "Energies are from the valence-band top, and states are counted down to −12 eV. A shell may have gaps between its marks, so its centre is a mean and needn't be a level. Weight in a distant band can pull a mark far out, and the centre too.", "The shares of the highest filled and the lowest empty state are means over any states that are degenerate with them. Those within 0.3 eV can differ, since a flatter band nearby can outweigh that state.", "The rest of the states lies in shells that aren't named, such as most elements' outer s, or in no orbital, as between the atoms. Most metals' empty p shells aren't projected on, so their neighbours' counts and shares take in part of that weight.", "The remaining notes are on the crystal's structure and ground state.", "The gap in r²SCAN+rVV10 is typically 20 to 30% too narrow, by our tests."], "values": {"filled_shells": {"C 2p": {"electrons_per_atom": 2.0, "centre_eV": -6.14, "lower_mark_eV": -9.7, "upper_mark_eV": -2.1}, "O 2p": {"electrons_per_atom": 4.9, "centre_eV": -3.38, "lower_mark_eV": -7.0, "upper_mark_eV": -0.6}, "N 2p": {"electrons_per_atom": 4.0, "centre_eV": -3.37, "lower_mark_eV": -9.7, "upper_mark_eV": -0.2}, "H 1s": {"electrons_per_atom": 0.4, "centre_eV": -6.76, "lower_mark_eV": -7.6, "upper_mark_eV": -4.1}, "S 3p": {"electrons_per_atom": 1.5, "centre_eV": -7.19, "lower_mark_eV": -9.7, "upper_mark_eV": -3.3}}, "shares_within_0.3_eV_of_the_valence_band_top_percent": {"O 2p": 55, "N 2p": 34, "C 2p": 5, "the rest": 5}, "shares_within_0.3_eV_of_the_conduction_band_bottom_percent": {"C 2p": 44, "O 2p": 30, "N 2p": 18, "S 3p": 2, "H 1s": 1, "the rest": 5}, "shares_of_the_highest_filled_state_percent": {"O 2p": 49, "N 2p": 47, "C 2p": 2, "the rest": 2}, "shares_of_the_lowest_empty_state_percent": {"C 2p": 42, "O 2p": 27, "N 2p": 21, "S 3p": 3, "H 1s": 2, "the rest": 5}}, "structure": {"cell": {"a": 7.205, "b": 11.042, "c": 9.683, "beta": 124.25}, "sites": [["Li", "4e", 0.2116, 0.0497, 0.1834], ["Li", "4e", 0.2103, 0.0128, 0.5017], ["C", "4e", 0.3009, 0.6281, 0.4996], ["C", "4e", 0.4773, 0.0885, 0.8381], ["O", "4e", 0.0613, 0.6223, 0.062], ["O", "4e", 0.1186, 0.5938, 0.4689], ["O", "4e", 0.1401, 0.5709, 0.8002], ["O", "4e", 0.2955, 0.1934, 0.0796], ["O", "4e", 0.3419, 0.1515, 0.4244], ["O", "4e", 0.4782, 0.0237, 0.734], ["N", "4e", 0.2987, 0.1321, 0.8293], ["N", "4e", 0.3401, 0.6999, 0.4064], ["H", "4e", 0.0162, 0.1941, 0.5032], ["H", "4e", -0.0203, 0.5879, 0.7485], ["H", "4e", 0.159, 0.6509, 0.1775], ["H", "4e", 0.2104, 0.6511, 0.8307], ["S", "4e", 0.3887, 0.2243, 0.9851]], "relaxed_in": "r²SCAN+rVV10", "starting_structure": "a measured one from the Crystallography Open Database"}, "ground_state": {"method": "r²SCAN+rVV10", "program": "our DFT code", "energy_above_hull_meV_per_atom": 139, "magnetic_order": "none"}, "run_times": {"this_property": ["Our DFT code, r²SCAN+rVV10 single point with density of states (68 atoms, 36 k-points, 280-point k-mesh for the density of states): 2.7 min on 16 vCPUs (Intel Xeon)."]}}